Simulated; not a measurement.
{"formula": "Ru2InSn", "space_group": "P4/mmm", "property": "electric field gradients and quadrupole couplings", "method": {"name": "r²SCAN", "program": "dft", "known_error": "In our tests on 74 crystals, 83 quadrupole couplings of various elements lay typically 10% from the measured ones, and within 25% four times in five, though small ones can be far off."}, "notes": ["The gradients are for atoms at rest. Vzz is the tensor's principal value of largest size. A coupling is the size of eQVzz/h, for the isotope's tabulated quadrupole moment Q (Stone, IAEA, INDC(NDS)-0833, 2021).", "Spin–orbit coupling is left out, which can move the gradients at and beside In and Sn. In our tests it moved some heavy elements' by next to nothing, and Bi's in Bi₂Se₃ by over half."], "caution": "Some of these results are doubtful; see the notes after them.", "structure": {"cell": {"a": 3.194, "c": 6.415}, "sites": [["Ru", "2g", 0, 0, 0.2587], ["In", "1c", 0.5, 0.5, 0], ["Sn", "1d", 0.5, 0.5, 0.5]], "relaxed_in": "r²SCAN", "starting_structure": "a calculated one from the Alexandria database"}, "values": {"sites": {"Ru": {"Vzz_1e21_V_per_m2": -0.14, "asymmetry": 0.0, "isotope": "101Ru", "quadrupole_coupling_size_MHz": 1.54, "highest_NQR_line_MHz": 0.461}, "In": {"Vzz_1e21_V_per_m2": 1.7, "asymmetry": 0.0, "Vzz_axis": "along c", "isotope": "115In", "quadrupole_coupling_size_MHz": 31.8, "highest_NQR_line_MHz": 5.3}, "Sn": {"Vzz_1e21_V_per_m2": -1.85, "asymmetry": 0.0}}}, "ground_state": {"method": "r²SCAN", "program": "dft", "energy_above_hull_meV_per_atom": 63, "magnetic_order": "none"}, "notes_on_the_results": {"notes": ["By Löwdin's projections, In's p orbital along the axis of Vzz holds 0.69 electrons, and the two across it 0.71 each on average. These counts move charge from anions to cations, so they compare only between sites with like neighbours, and to about 0.03 electron. In our tests an imbalance of under 0.2 electron followed the gradient poorly.", "At Ru and Sn, a coarser mesh of k-points may change the gradient by up to a quarter, or by 0.04 × 10²¹ V/m² where it is small."]}, "run_times": {"this_property": ["r²SCAN single point with electric field gradients (4 atoms, 15,000 k-points): 16 s on 16 vCPUs (Intel Xeon).", "r²SCAN single point with electric field gradients (4 atoms, 5,832 k-points): 21 s on 4 vCPUs (Intel Xeon).", "r²SCAN single point (4 atoms, 3,150 k-points): 24 s on 4 vCPUs (Intel Xeon).", "Together these used 7.3 vCPU-minutes."]}}